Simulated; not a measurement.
{"film": "amorphous In–Ga–Zn oxide (In:Ga:Zn = 4:2:3)", "defect": "an oxygen vacancy", "method": "Plane-wave PAW DFT in VASP 6.6.1, with the potentials In_d, Ga_d_GW, Zn, O and H, at 450 eV, in a periodic amorphous cell of about 72 metal atoms, made self-consistent at the one k-point (¼, ¼, ¼). Each run begins with a rough one in PBEsol, which in a charged cell gives a BRMIX warning, as it starts from neutral atoms. Every run is a single point at a structure that r²SCAN relaxed in our DFT code, in a cell that a learned potential had quenched. A defect's structure is a minimum from a search about one site. It needn't be the lowest there, nor its charge the stable one. The cell has one defect for about 100 O, and a uniform background cancels any charge. Its O are matched to the perfect film's by the least movement, which also names any vacant site, and a distance from the defect is from the nearest of that site and its H. The O K edge is the absorption of X-rays by one O's 1s electron, in the dipole approximation, as the mean of three polarisations. The cell is made self-consistent, without spin, with a whole 1s electron or half of one taken from that O and from the cell, in the meta-GGA r²SCAN or LAK. With that density held, the empty levels are found at four special k-points. A line's energy is its level, plus the cost in total energy of the whole hole in the same functional, plus one constant for each method, which puts crystalline ZnO's highest peak at 537.6 eV, the median of seven published spectra, which span 1.1 eV. Lines are Gaussians, 1 eV wide at half height, and there are no vibrations or excitations of a second electron. Everything is for 528 to 548 eV. The edge is where the cross-section first reaches 0.25 Mb, the mean energy is weighted by it, and a peak is a maximum that stands out by 3% of the highest. An initial-state shift is the depth of r²SCAN's 1s level with no hole, less the mean in the perfect cell. For that, the levels of the half of the atoms that lie furthest from the defect are aligned with the perfect cell's. The O is the hydroxyl's, or at a vacancy the one within 4 Å whose level the vacancy changes most, up or down. It's compared with the O at the same site of the perfect film. A film's spectrum would be the mean over all its O. The initial-state shifts aren't corrected for the charged defect's periodic images or background. In, Ga and Zn count as bonded to O within 2.65, 2.35 and 2.5 Å, and to H within 2.45, 2.2 and 2.25, and H to O within 1.3.", "film's_making": "The film is modelled by 6 cubic, periodic and stoichiometric cells of 168 atoms, with no surface and no hydrogen of their own. A learned potential cooled each from a melt, at 10 K/ps from 1,900 to 700 K, at no pressure. 2 more of this film's cells were dropped for beginning to crystallise. r²SCAN relaxed the cells to zero pressure, though a cube keeps a shear stress of about 1 GPa, and aged them: it put a vacancy (neutral, and +2) or a proton at each O, or a hydride beside each metal atom, relaxed, undid that and relaxed again, and kept any form that was over 0.04 eV lower with no O–O or metal–metal bond. A wider search can still find lower ones. A sputtered or ALD film isn't made so, and its structure may differ.", "known_errors": "At three sites in r²SCAN with a whole hole, a 3×3×3 mesh in place of the four k-points changed the cross-section by 1% on average, and moved the edge and peaks by at most 0.1 eV, though a faint peak can come or go. No larger cell was tried, and no second code has repeated a spectrum.", "lab_check": "Six measured peaks of crystalline β-Ga₂O₃, In₂O₃ and Mg(OH)₂ were compared with our nearest ones. On the scale that we had fixed beforehand, from the highest peaks of ZnO and MgO, r²SCAN's with a whole hole were 1.0 eV off on average, or 30% of the peaks' spacing, which misses our bar of 15%. That matched different peaks of MgO, so after seeing the spectra we set the scale here on ZnO alone. On it the miss is 0.5 eV (15%) with a whole hole in either functional, which is no fresh test. Half a hole does as well on the oxides, but gives no separate first peak in the hydroxide. The heights weren't checked, and we found no measured spectrum of a film like these or of a defect.", "series": "O K edges: oxygen vacancies in amorphous In–Ga–Zn oxide (In:Ga:Zn = 4:2:3)", "cell": {"name": "cell 3, site 123", "atoms_with_no_defect": "In32 Ga16 Zn24 O96", "side_Å": 13.0, "film's_density_g/cm³": 6.04}, "charge": "+2", "metals_about_the_vacant_site_in_the_perfect_film": "In2GaZn", "atoms_within_4_Å_of_the_defect_or_described_below,_by_their_numbers_in_this_cell,_xyz_in_Å": "the vacant site: 0.00 0.00 0.00; Ga 32: 0.19 1.50 1.48; O 82: 1.84 1.01 0.99; O 145: -1.24 1.95 0.35; O 86: 1.20 -2.05 -0.29; In 5: -1.41 1.24 -1.55; In 1: 2.46 -0.27 -0.50; Zn 49: 0.31 -2.29 1.38; O 75: -1.35 -0.64 -2.37; O 110: -0.42 0.44 2.83; O 128: 1.61 -0.31 -2.50; In 22: 0.33 -2.01 -2.24; O 136: -0.01 2.24 -2.67; O 154: -3.17 -0.23 1.56; O 90: -1.39 -2.70 2.00; O 72: 1.56 -1.82 2.80; O 124: -0.02 3.13 2.37; Ga 39: 0.88 -0.50 3.83", "O": "atom 82", "is": "the most changed O within 4 Å", "neighbours_(and_how_many_O_each_metal_has)": "Ga at 1.79 Å (4 O), Zn at 2.03 Å (4 O), In at 2.06 Å (5 O)", "from_the_defect_Å": 2.32, "in_the_perfect_film": "Ga at 1.88 Å (5 O), Zn at 1.93 Å (4 O), In at 2.11 Å (6 O)", "moved_from_there_Å": 0.33, "initial-state_shift_in_r²SCAN_eV": 0.35, "of_which_the_change_from_the_perfect_film_eV": 0.84, "absorption_in_the_perfect_film": {"cross-section_in_Mb_at_every_0.5_eV_from_528_eV": {"r²SCAN, whole hole": "0.00 0.00 0.00 0.00 0.02 0.06 0.12 0.26 0.47 0.69 0.84 0.82 0.73 0.69 0.65 0.60 0.59 0.62 0.62 0.61 0.62 0.66 0.72 0.70 0.66 0.59 0.49 0.46 0.49 0.55 0.57 0.55 0.51 0.46 0.44 0.41 0.36 0.32 0.30 0.32 0.34", "r²SCAN, half a hole": "0.00 0.00 0.00 0.02 0.04 0.08 0.15 0.28 0.46 0.70 0.85 0.88 0.83 0.77 0.68 0.61 0.65 0.69 0.70 0.71 0.71 0.76 0.83 0.85 0.83 0.68 0.57 0.58 0.64 0.68 0.70 0.68 0.63 0.58 0.54 0.48 0.42 0.37 0.37 0.39 0.39", "LAK, whole hole": "0.00 0.00 0.00 0.00 0.02 0.06 0.13 0.27 0.48 0.71 0.84 0.81 0.73 0.68 0.61 0.57 0.57 0.60 0.60 0.58 0.59 0.63 0.69 0.68 0.64 0.57 0.48 0.45 0.48 0.53 0.56 0.54 0.50 0.45 0.43 0.39 0.35 0.31 0.29 0.32 0.34"}, "peaks_in_eV_(and_Mb)": {"r²SCAN, whole hole": "533.2 (0.85), 539.1 (0.73), 542.9 (0.57)", "r²SCAN, half a hole": "533.4 (0.89), 539.7 (0.86), 542.9 (0.70)", "LAK, whole hole": "533.1 (0.84), 536.7 (0.61), 539.2 (0.70), 543.0 (0.56)"}, "edge_eV": {"r²SCAN, whole hole": 531.47, "r²SCAN, half a hole": 531.41, "LAK, whole hole": 531.43}, "mean_energy_eV": {"r²SCAN, whole hole": 538.76, "r²SCAN, half a hole": 538.98, "LAK, whole hole": 538.72}}, "absorption_with_the_defect": {"cross-section_in_Mb_at_every_0.5_eV_from_528_eV": {"r²SCAN, whole hole": "0.00 0.00 0.00 0.00 0.00 0.04 0.12 0.18 0.27 0.43 0.64 0.86 1.04 1.04 1.13 1.10 0.82 0.65 0.58 0.53 0.51 0.52 0.53 0.49 0.50 0.49 0.45 0.42 0.37 0.32 0.33 0.38 0.39 0.38 0.40 0.40 0.40 0.43 0.44 0.41 0.39", "r²SCAN, half a hole": "0.00 0.00 0.00 0.00 0.02 0.06 0.11 0.18 0.28 0.40 0.53 0.71 0.82 0.97 1.29 1.36 1.12 0.93 0.83 0.71 0.64 0.66 0.63 0.63 0.62 0.60 0.57 0.50 0.42 0.40 0.45 0.47 0.44 0.45 0.44 0.45 0.47 0.48 0.44 0.42 0.43", "LAK, whole hole": "0.00 0.00 0.00 0.00 0.01 0.06 0.14 0.19 0.27 0.44 0.66 0.90 1.06 1.05 1.13 1.02 0.75 0.62 0.55 0.51 0.48 0.49 0.52 0.48 0.49 0.47 0.43 0.40 0.35 0.30 0.31 0.36 0.39 0.37 0.39 0.40 0.40 0.43 0.43 0.40 0.38"}, "peaks_in_eV_(and_Mb)": {"r²SCAN, whole hole": "535.2 (1.17), 546.8 (0.44)", "r²SCAN, half a hole": "535.3 (1.38), 543.3 (0.48)", "LAK, whole hole": "535.1 (1.14), 538.9 (0.52), 546.7 (0.43)"}, "edge_eV": {"r²SCAN, whole hole": 531.91, "r²SCAN, half a hole": 531.85, "LAK, whole hole": 531.9}, "mean_energy_eV": {"r²SCAN, whole hole": 538.53, "r²SCAN, half a hole": 538.75, "LAK, whole hole": 538.48}}, "change_from_the_perfect_film_eV": {"edge": {"r²SCAN, whole hole": 0.44, "r²SCAN, half a hole": 0.44, "LAK, whole hole": 0.47}, "mean energy": {"r²SCAN, whole hole": -0.23, "r²SCAN, half a hole": -0.23, "LAK, whole hole": -0.24}}, "run_times": ["r²SCAN ground state, with core levels and field gradients, in VASP, 2 runs (167 to 168 atoms): 660 to 706 s each on 16 vCPUs (AMD EPYC).", "r²SCAN single point with a core hole, and its absorption at that density, in VASP, 2 runs (167 to 168 atoms): 1,440 to 4,123 s each on 16 vCPUs (AMD EPYC, Intel Xeon).", "r²SCAN single point with half a core hole, and its absorption at that density, in VASP, 2 runs (167 to 168 atoms): 2,549 to 2,950 s each on 16 vCPUs (AMD EPYC).", "LAK single point with a core hole, and its absorption at that density, in VASP, 2 runs (167 to 168 atoms): 1,749 to 2,628 s each on 16 vCPUs (AMD EPYC, Intel Xeon).", "LAK ground state, with core levels and field gradients, in VASP, 2 runs (167 to 168 atoms): 502 to 812 s each on 16 vCPUs (AMD EPYC, Intel Xeon)."]}